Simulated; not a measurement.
{"formula": "Ti5FeCo4", "space_group": "P4/mmm", "property": "magnetic moments under pressure", "method": {"name": "r²SCAN, from cells of slightly less and more volume with the shape and atoms relaxed, at 0 K", "program": "dft", "known_error": "In our tests of r²SCAN on three strongly magnetic metals, the net moment's fall with pressure was within 12% of the measured one in two of them, but three times too small in YFe₂, and in 29 crystals whose d ln m/d ln V was 1 or more, another meta-GGA found no magnetic order in half, and typically differed by a factor of two in the rest."}, "notes": ["The remaining notes are on the crystal's structure and ground state.", "r²SCAN puts the magnetic metals Cr, Fe and Co too low in energy beside many of their compounds, so one that has been made can seem unstable, most of all where that element is among its competing phases.", "r²SCAN can give a metal moments that are too large, or that the real one lacks, and can choose the wrong order."], "values": {"log_moment_slope_with_log_volume": 2.65, "hydrostatic_bulk_modulus_GPa": 153}, "structure": {"cell": {"a": 2.987, "c": 14.921}, "sites": [["Ti", "1a", 0, 0, 0], ["Ti", "2g", 0, 0, 0.2006], ["Ti", "2g", 0, 0, 0.402], ["Fe", "1d", 0.5, 0.5, 0.5], ["Co", "2h", 0.5, 0.5, 0.0999], ["Co", "2h", 0.5, 0.5, 0.299]], "relaxed_in": "r²SCAN", "starting_structure": "a calculated one from the Alexandria database"}, "ground_state": {"method": "r²SCAN", "program": "dft", "energy_above_hull_meV_per_atom": 3, "magnetic_order": "ferrimagnetic"}, "notes_on_the_results": {"notes": ["With 2% less and more volume (steps of 0.02 in ln V), and the shape and atoms relaxed, in the same magnetic order, the pressure changes by +3.20 and −2.91 GPa, which is a bulk modulus of 153 GPa. Each 1% of volume changes a by 0.33% and c by 0.34%.", "The integral of the spin density's size, which is 1.05 μB per atom, changes by −5.31% when squeezed and by +5.30% when stretched, so d ln m/d ln V is 2.65. The net moment changes by −0.011 and +0.013 μB per formula unit."]}, "run_times": {"this_property": ["r²SCAN relaxation in a fixed cell, 5 runs (10 atoms, 676 k-points, spin-polarised): from 22 s (1 step) to 35 s (3 steps) on 16 vCPUs (AMD EPYC), summing to 2.4 min."]}}